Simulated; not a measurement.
{"material": "amorphous Ti₀.₉La₀.₁O₁.₉₅ on GaN", "family": "amorphous insulators on GaN and silicon carbide", "design": {"channel": "GaN", "host": "Ti", "guest": "La", "share": 0.1, "nitrogen": 0}, "what": "one cell of amorphous Ti₀.₉La₀.₁O₁.₉₅", "formula": "La4Ti31O68", "method": "Quenched from the melt with the learned potential PET-MAD, which also gave the vibrations, and relaxed with its cell in r²SCAN (our DFT code). The gap with vibrations is from one snapshot, so its difference from the gap at rest is noisy. A gap is at Γ. It passes over one filled level for every 20 anions, and up to as many empty ones that are spread over fewer than ten atoms. The number of empty levels that are passed over is 1 in r²SCAN, 1 in HSE06, and in dielectric-dependent PBE0 1 at rest and 2 in the snapshot. So those four gaps may not all end on the same level. With 1 empty level passed over in each, and the same filled ones, the gaps would be 3.51, 4.71, 5.33 and 4.96 eV. Our DFT code is version 0.2.0, and VASP is version 6.6.1, in our patched build r10. PET-MAD gives forces in two ways, as the gradient of its energy and by a quicker direct prediction, which needn't agree with it. This cell was quenched with the gradient, and the glasses in the method's own check against measurements with the direct forces. The optical permittivity is from r²SCAN in VASP.", "check_against_measurements": {"summary": "Barriers for holes were compared with 18 photoemission values from three groups, mostly of simple oxides on GaN. A change of insulator within one group's values was 0.63 eV off, against 1.03 eV for predicting no change, but among the metal oxides alone it was hardly better than predicting no change. Barriers for electrons failed the same check (1.6 eV off, no better than no change), and oxynitrides, the interface's own dipole and the other properties are unchecked.", "properties": {"barrier for holes": {"bar": "missed, with an error in a change of 0.63 eV, where 0.5 was allowed and predicting no change gives 1.03", "least_change_taken_as_resolved": "0.65 eV"}}, "failed": {"barrier for electrons": "an error in a change of 1.63 eV, against a bar of 0.50 and 1.60 for predicting no change"}}, "known_limit": "Against 12 measured cases on GaN and SiC, ten of this method's conduction edges were within about 0.8 eV, as often high as low. MgO's was about 3 eV too low, and that of an oxide of Al and Ti 1.5 eV too high. So a change in the barrier for electrons between insulators was no better than predicting none.", "caveats": ["By our own rule, a cell is partly crystallised if its cations' strongest Bragg peak is over half a perfect crystal's. Glassy ones have 0.15 to 0.4 of it, and some lie between.", "The hybrid's gaps of these glasses can miss those of real films by about 2 eV either way. Silica's is 9.9 eV against a measured 8.9 (Afanas'ev and Stesmans, 2000), and MgO's barriers on GaN are 2.3 eV for holes and 0.1 for electrons, against a measured 1.2 and 2.8 (Supardan and colleagues, 2019)."], "quench_ps": 13.8, "partly_crystallised": false, "density_g_cm3": 3.525, "optical_permittivity_zz": 4.243, "gap_ev": {"r2scan": 3.51, "hse06": 4.707, "dielectric_dependent_pbe0": 5.335, "dielectric_dependent_pbe0_with_vibrations": 5.001}, "cations": {"La": {"anions_around": 7.75, "median_bond_angstrom": 2.537}, "Ti": {"anions_around": 5.097, "median_bond_angstrom": 1.894}}, "largest_force_left_ev_angstrom": 0.024, "structure_from_learned_potential": {"lattice_angstrom": [[11.414, 0.0, 0.0], [0.0, 11.414, 0.0], [0.0, 0.0, 11.414]], "sites_fractional": [["O", 0.8157, 0.0342, 0.8583], ["O", 0.1238, 0.5368, 0.564], ["O", 0.2444, 0.0447, 0.9057], ["O", 0.3314, 0.742, 0.2314], ["Ti", 0.6272, 0.9503, 0.2693], ["Ti", 0.8935, 0.1006, 0.7311], ["O", 0.3077, 0.3402, 0.877], ["Ti", 0.2698, 0.7281, 0.3793], ["O", 0.4289, 0.3, 0.2511], ["O", 0.3019, 0.6889, 0.5564], ["Ti", 0.2731, 0.528, 0.5392], ["O", 0.8858, 0.1309, 0.3273], ["Ti", 0.1384, 0.2585, 0.4208], ["O", 0.2696, 0.1927, 0.7394], ["O", 0.6378, 0.1137, 0.2397], ["Ti", 0.6377, 0.5005, 0.3358], ["Ti", 0.2376, 0.8344, 0.6139], ["Ti", 0.1682, 0.1124, 0.6326], ["O", 0.559, 0.5365, 0.2007], ["Ti", 0.6821, 0.4841, 0.7451], ["O", 0.133, 0.5531, 0.1781], ["Ti", 0.0159, 0.623, 0.2483], ["O", 0.0769, 0.4031, 0.7962], ["La", 0.3328, 0.5242, 0.1766], ["O", 0.9715, 0.5626, 0.3906], ["O", 0.5199, 0.8911, 0.1316], ["O", 0.5611, 0.3511, 0.7698], ["O", 0.7014, 0.8393, 0.6024], ["O", 0.6739, 0.1159, 0.7018], ["O", 0.8249, 0.4599, 0.8089], ["Ti", 0.2158, 0.8897, 0.9041], ["O", 0.2829, 0.9983, 0.6106], ["O", 0.1352, 0.2831, 0.6015], ["Ti", 0.5733, 0.5606, 0.0285], ["O", 0.7414, 0.3785, 0.2904], ["O", 0.5268, 0.0092, 0.562], ["O", 0.1768, 0.8529, 0.074], ["O", 0.0066, 0.326, 0.4076], ["O", 0.3051, 0.0102, 0.2076], ["O", 0.5258, 0.4336, 0.4214], ["Ti", 0.7558, 0.696, 0.5492], ["Ti", 0.5289, 0.8096, 0.9996], ["Ti", 0.4245, 0.3057, 0.4241], ["La", 0.5646, 0.2565, 0.0825], ["O", 0.2976, 0.8729, 0.4448], ["O", 0.0572, 0.8831, 0.8966], ["O", 0.5598, 0.5529, 0.8519], ["Ti", 0.4473, 0.4339, 0.8353], ["O", 0.0878, 0.8142, 0.5758], ["Ti", 0.3178, 0.1716, 0.2224], ["Ti", 0.8061, 0.7328, 0.1233], ["O", 0.3311, 0.4622, 0.6907], ["O", 0.0509, 0.0617, 0.7191], ["O", 0.4937, 0.1371, 0.8798], ["O", 0.8547, 0.5749, 0.1766], ["O", 0.369, 0.1421, 0.3934], ["O", 0.8126, 0.2425, 0.1315], ["O", 0.6952, 0.2012, 0.4708], ["Ti", 0.406, 0.9992, 0.465], ["Ti", 0.8519, 0.1202, 0.0175], ["O", 0.445, 0.6552, 0.033], ["O", 0.868, 0.795, 0.9951], ["O", 0.113, 0.7271, 0.3603], ["La", 0.9367, 0.4106, 0.5751], ["O", 0.7335, 0.8418, 0.2112], ["O", 0.498, 0.9256, 0.3537], ["O", 0.3085, 0.5685, 0.3778], ["O", 0.48, 0.2578, 0.5668], ["Ti", 0.6313, 0.251, 0.6082], ["Ti", 0.0045, 0.682, 0.5025], ["O", 0.8563, 0.03, 0.5899], ["O", 0.9409, 0.0118, 0.0906], ["O", 0.6947, 0.4302, 0.038], ["O", 0.3715, 0.8589, 0.9766], ["O", 0.8853, 0.7777, 0.4581], ["O", 0.4633, 0.4248, 0.0033], ["Ti", 0.691, 0.9883, 0.5589], ["O", 0.2553, 0.8127, 0.7688], ["O", 0.1132, 0.1035, 0.4727], ["Ti", 0.0018, 0.8703, 0.0452], ["O", 0.3565, 0.1942, 0.0631], ["Ti", 0.8238, 0.4143, 0.1234], ["O", 0.281, 0.3656, 0.4557], ["O", 0.6935, 0.6241, 0.4188], ["O", 0.6825, 0.1111, 0.0008], ["O", 0.9457, 0.2063, 0.9269], ["O", 0.6623, 0.6979, 0.0313], ["Ti", 0.9406, 0.3595, 0.8667], ["Ti", 0.7567, 0.2042, 0.3131], ["Ti", 0.2167, 0.3498, 0.736], ["Ti", 0.3275, 0.8737, 0.137], ["O", 0.968, 0.7712, 0.1855], ["La", 0.9529, 0.966, 0.4151], ["O", 0.8966, 0.6164, 0.6051], ["O", 0.5944, 0.9016, 0.8821], ["O", 0.8952, 0.2578, 0.7156], ["O", 0.9402, 0.4161, 0.0169], ["O", 0.6748, 0.6144, 0.6621], ["Ti", 0.3403, 0.169, 0.8993], ["O", 0.7152, 0.3899, 0.6108], ["Ti", 0.6405, 0.049, 0.8576], ["O", 0.184, 0.237, 0.2615], ["O", 0.725, 0.9676, 0.4042]]}, "structure_after_r2scan": {"lattice_angstrom": [[11.23, 0.088, -0.06], [0.088, 11.511, -0.076], [-0.06, -0.076, 11.399]], "sites_fractional": [["O", 0.8204, 0.0353, 0.8613], ["O", 0.1259, 0.537, 0.5709], ["O", 0.2406, 0.0466, 0.9025], ["O", 0.3289, 0.7432, 0.2318], ["Ti", 0.6305, 0.9566, 0.2693], ["Ti", 0.8897, 0.0992, 0.7293], ["O", 0.3068, 0.3388, 0.8765], ["Ti", 0.2691, 0.7258, 0.3799], ["O", 0.4273, 0.2972, 0.2521], ["O", 0.3064, 0.6853, 0.5558], ["Ti", 0.2759, 0.5268, 0.5382], ["O", 0.8907, 0.1154, 0.3192], ["Ti", 0.1314, 0.255, 0.4192], ["O", 0.2723, 0.1932, 0.7343], ["O", 0.6431, 0.1183, 0.2431], ["Ti", 0.6315, 0.5011, 0.3387], ["Ti", 0.2432, 0.8331, 0.6147], ["Ti", 0.1664, 0.1123, 0.6305], ["O", 0.5534, 0.5373, 0.2015], ["Ti", 0.679, 0.4861, 0.7431], ["O", 0.1271, 0.5569, 0.1761], ["Ti", 0.0131, 0.6272, 0.2526], ["O", 0.0741, 0.4014, 0.7936], ["La", 0.3297, 0.527, 0.1713], ["O", 0.9762, 0.5622, 0.3948], ["O", 0.5178, 0.8909, 0.1332], ["O", 0.566, 0.3503, 0.7695], ["O", 0.6984, 0.8382, 0.6099], ["O", 0.6812, 0.1126, 0.7013], ["O", 0.8236, 0.4618, 0.8095], ["Ti", 0.2163, 0.8921, 0.9017], ["O", 0.2813, 0.9969, 0.6098], ["O", 0.1298, 0.2811, 0.5987], ["Ti", 0.5707, 0.5621, 0.0288], ["O", 0.7369, 0.3818, 0.2907], ["O", 0.5268, 0.012, 0.5613], ["O", 0.1769, 0.8514, 0.0692], ["O", 0.993, 0.3186, 0.4069], ["O", 0.296, 0.0097, 0.208], ["O", 0.5161, 0.4392, 0.4228], ["Ti", 0.7519, 0.695, 0.5536], ["Ti", 0.5311, 0.8112, 0.9993], ["Ti", 0.423, 0.3056, 0.4227], ["La", 0.5664, 0.2623, 0.089], ["O", 0.3053, 0.8675, 0.4481], ["O", 0.0552, 0.8814, 0.89], ["O", 0.5548, 0.552, 0.8526], ["Ti", 0.4472, 0.431, 0.8345], ["O", 0.0903, 0.8126, 0.579], ["Ti", 0.3136, 0.1706, 0.2215], ["Ti", 0.8087, 0.7344, 0.1212], ["O", 0.3342, 0.4573, 0.6908], ["O", 0.0512, 0.0645, 0.7203], ["O", 0.494, 0.1371, 0.8751], ["O", 0.8549, 0.579, 0.1797], ["O", 0.3631, 0.1438, 0.3933], ["O", 0.8186, 0.2463, 0.1363], ["O", 0.7116, 0.2035, 0.4713], ["Ti", 0.4038, 0.0011, 0.4639], ["Ti", 0.857, 0.1224, 0.0181], ["O", 0.4416, 0.6587, 0.0331], ["O", 0.8714, 0.7858, 0.99], ["O", 0.1084, 0.7334, 0.3642], ["La", 0.9368, 0.4098, 0.5797], ["O", 0.7377, 0.8517, 0.2017], ["O", 0.4952, 0.9349, 0.3476], ["O", 0.3009, 0.5663, 0.3749], ["O", 0.4898, 0.2568, 0.5614], ["Ti", 0.6419, 0.2507, 0.6072], ["Ti", 0.0048, 0.6788, 0.5096], ["O", 0.8597, 0.0226, 0.5881], ["O", 0.945, 0.0093, 0.0867], ["O", 0.6953, 0.4323, 0.0406], ["O", 0.3727, 0.8622, 0.9761], ["O", 0.8822, 0.773, 0.463], ["O", 0.4606, 0.4276, 0.0046], ["Ti", 0.6928, 0.9833, 0.5616], ["O", 0.2637, 0.813, 0.7694], ["O", 0.1115, 0.1017, 0.469], ["Ti", 0.0035, 0.8674, 0.0389], ["O", 0.3582, 0.1913, 0.0631], ["Ti", 0.8267, 0.4168, 0.1273], ["O", 0.2765, 0.3639, 0.4564], ["O", 0.6901, 0.6244, 0.4209], ["O", 0.6852, 0.1183, 0.0012], ["O", 0.9502, 0.209, 0.9308], ["O", 0.6619, 0.6966, 0.0316], ["Ti", 0.9391, 0.3582, 0.8675], ["Ti", 0.7688, 0.2053, 0.3117], ["Ti", 0.2172, 0.3482, 0.7332], ["Ti", 0.3302, 0.8746, 0.1388], ["O", 0.9681, 0.7752, 0.1869], ["La", 0.9585, 0.953, 0.4097], ["O", 0.8938, 0.6153, 0.609], ["O", 0.5996, 0.9051, 0.8878], ["O", 0.8874, 0.2564, 0.7185], ["O", 0.9405, 0.4174, 0.0182], ["O", 0.6658, 0.6162, 0.6631], ["Ti", 0.3391, 0.1684, 0.8985], ["O", 0.7146, 0.3947, 0.607], ["Ti", 0.6431, 0.0507, 0.8589], ["O", 0.1784, 0.2393, 0.2586], ["O", 0.7246, 0.9601, 0.4059]]}, "run_times": ["r²SCAN and HSE06 on the channel's crystal in our DFT code (4 atoms): 11 s on 16 vCPUs (Intel Xeon).", "melt and quench of the insulator on the channel with PET-MAD, 10 runs (286 atoms): 755 to 1,679 s each on 16 vCPUs (AMD EPYC, Intel Xeon).", "r²SCAN relaxation of the stack in our DFT code, 10 runs (376 atoms): 482 to 861 s each on 16 vCPUs (AMD EPYC, Intel Xeon).", "melt, quench and vibrations of the glass with PET-MAD, on its energy's gradient, 6 runs (103 atoms): 3,712 to 4,238 s each on 4 vCPUs (AMD EPYC).", "r²SCAN relaxation of the glass in our DFT code, 6 runs (103 atoms): 164 to 595 s each on 16 vCPUs (AMD EPYC, Intel Xeon).", "levels of the glass in our DFT code, once with HSE06 and twice with dielectric-dependent PBE0, 6 runs (103 atoms): 295 to 743 s each on 16 vCPUs (AMD EPYC, Intel Xeon)."]}